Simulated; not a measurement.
{"formula": "Sc4FeRu3", "space_group": "I4/mmm", "property": "Mössbauer parameters", "of": {"nucleus": "99Ru"}, "method": {"name": "r²SCAN", "program": "dft", "known_error": "In our tests its isomer shifts missed 11 measured ones by 0.06 mm/s on average, of a range of 1.9."}, "notes": ["The parameters are for atoms at rest. Velocities are for the γ ray of 89.4 keV. The coupling is eQVzz, for the excited level's tabulated quadrupole moment Q of +231 mb (Stone, IAEA, INDC(NDS)-0833, 2021). A site's number counts its element's sites in the structure's order.", "The hyperfine field rests on the calculated magnetic order, leaves out its orbital and dipolar parts, which can be as large, and isn't given as a value. In our tests on two oxides, with parallel spins, it was 0.9 and 2.9 times the measured one.", "The isomer shift is against Ru metal, from the density at the nucleus by a straight line that is fitted to the measured shifts of 11 sites. Four of those are complex ions, which we calculated in salts of our own choice. We haven't compared this nucleus's calculated couplings with measured ones.", "The gradients are those of the magnetic state, whose order, uneven filling of the orbitals or slight distortion can give a site a gradient or an asymmetry that the structure's symmetry forbids.", "The remaining notes are on the crystal's structure and ground state.", "r²SCAN puts the magnetic metals Cr, Fe and Co too low in energy beside many of their compounds, so one that has been made can seem unstable, most of all where that element is among its competing phases.", "r²SCAN can give a metal moments that are too large, or that the real one lacks, and can choose the wrong order."], "caution": "The crystal's structure or ground state is in some doubt; see the notes after the results.", "values": {"sites": {"Ru1": {"isomer_shift_mm_per_s": -0.1, "quadrupole_coupling_mm_per_s": -0.14, "Vzz_1e21_V_per_m2": -1.78, "asymmetry": 0.59, "Vzz_axis": "at 59° to its shortest bond (to Sc)", "contact_hyperfine_field_T": null}, "Ru2": {"isomer_shift_mm_per_s": -0.09, "quadrupole_coupling_mm_per_s": 0.08, "Vzz_1e21_V_per_m2": 0.98, "asymmetry": 0.68, "Vzz_axis": "along c", "contact_hyperfine_field_T": null}}, "mean_isomer_shift_mm_per_s": -0.09}, "structure": {"cell": {"a": 4.537, "c": 12.851}, "sites": [["Sc", "8g", 0, 0.5, 0.1284], ["Fe", "2a", 0, 0, 0], ["Ru", "2b", 0, 0, 0.5], ["Ru", "4e", 0, 0, 0.2473]], "relaxed_in": "r²SCAN", "starting_structure": "a calculated one from the Alexandria database"}, "ground_state": {"method": "r²SCAN", "program": "dft", "energy_above_hull_meV_per_atom": 61, "magnetic_order": "antiferromagnetic"}, "notes_on_the_results": {"notes": ["At Ru1, a coarser mesh of k-points changes the quadrupole coupling by 0.01 mm/s.", "At Ru1 the calculation gives a contact hyperfine field of zero.", "At Ru2, a coarser mesh of k-points changes the quadrupole coupling by 0.01 mm/s.", "At Ru2 the calculation gives a contact hyperfine field of size 2.6 T.", "By Löwdin's projections, Ru1's d orbitals hold 7.65 electrons, and dxy + dx²−y² − (dxz + dyz)/2 − dz² is −0.01, with z along the axis of Vzz; Ru2's d orbitals hold 7.62 electrons, and dxy + dx²−y² − (dxz + dyz)/2 − dz² is 0.00, with z along the axis of Vzz. These counts move charge from anions to cations, so they compare only between sites with like neighbours, and to about 0.03 electron. A positive imbalance makes Vzz more positive, but uneven p orbitals, which aren't counted, often outweigh it.", "The remaining notes are on the crystal's structure and ground state.", "In its magnetic order, a distortion strains the crystal by up to 0.8% and shifts atoms by up to 0.02 Å, which is averaged out in the structure that is given."]}, "run_times": {"this_property": ["r²SCAN single point with electric field gradients, 2 runs (16 atoms, spin-polarised): 67 s (392 k-points) and 2.3 min (784 k-points) on 16 vCPUs (AMD EPYC).", "r²SCAN single point (16 atoms, 392 k-points, spin-polarised): 87 s on 16 vCPUs (AMD EPYC).", "Together these used 78 vCPU-minutes."]}}